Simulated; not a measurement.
{"series": "Loss of C2H4 from Rh(C2H4)2Z as a neutral molecule, in the gas", "what_changes": "the ligand Z, which stays", "about": "These values are gathered from the members' own records, and the series may have further members that aren't given here. A pair of members is compared in the methods that have both. The methods disagree on it if two put it in opposite orders, each by more than any stated margin, and it's otherwise too close to tell if one is within that margin. Signs are counted likewise. A percentage is null where the mean size is within the margin. Agreement between methods doesn't show that they're right.", "quantities": [{"quantity": "the reaction's enthalpy at 298 K, in kJ/mol", "methods_and_checks": ["Single points, in Gaussian bases, on PBE0-D3(BJ) structures, with shared vibrational and spin–orbit terms. CCSD(T) is in a triple-zeta basis, with MP2's correction to quadruple zeta. A member may never have been made. The check that follows covers only the members that are marked as within it. On 25 measured binding enthalpies of neutral ligands (mostly CO on transition metals, and amines and ethers on group 13), ωB97M-V is off by a mean of 13 kJ/mol (12%), and misses the marks that were set beforehand."], "members": [{"member": "RhCp(C2H4)2 (Z = Cp)", "ωB97M-V": 158.0, "PBE0-D3(BJ)": 171.8, "r²SCAN-D4": 180.8, "ωB97M(2)": 181.3, "CCSD(T)": 173.2}, {"member": "Rh(MeCp)(C2H4)2 (Z = MeCp, methylcyclopentadienyl)", "ωB97M-V": 156.1, "PBE0-D3(BJ)": 168.9, "r²SCAN-D4": 176.6, "ωB97M(2)": 177.8, "CCSD(T)": 169.8}, {"member": "Rh(EtCp)(C2H4)2 (Z = EtCp, ethylcyclopentadienyl)", "ωB97M-V": 157.3, "PBE0-D3(BJ)": 170.2, "r²SCAN-D4": 177.7, "ωB97M(2)": 178.5, "CCSD(T)": 170.5}, {"member": "Rh(allyl)(C2H4)2 (Z = allyl, allyl)", "ωB97M-V": 120.1, "PBE0-D3(BJ)": 127.5, "r²SCAN-D4": 135.5, "ωB97M(2)": 139.0, "CCSD(T)": 129.9}, {"member": "Rh(acac)(C2H4)2 (Z = acac, acetylacetonato)", "ωB97M-V": 163.0, "PBE0-D3(BJ)": 175.7, "r²SCAN-D4": 190.0, "ωB97M(2)": 188.3, "CCSD(T)": 184.6}, {"member": "Rh(hfac)(C2H4)2 (Z = hfac, hexafluoroacetylacetonato)", "ωB97M-V": 167.5, "PBE0-D3(BJ)": 179.2, "r²SCAN-D4": 191.9, "ωB97M(2)": 191.5, "CCSD(T)": 188.1}, {"member": "Rh(thd)(C2H4)2 (Z = thd, 2,2,6,6-tetramethyl-3,5-heptanedionato)", "ωB97M-V": 164.4, "PBE0-D3(BJ)": 176.7, "r²SCAN-D4": 190.7, "ωB97M(2)": 189.0}, {"member": "Rh(Me-amd)(C2H4)2 (Z = Me-amd, N,N'-dimethylacetamidinato)", "ωB97M-V": 148.1, "PBE0-D3(BJ)": 162.0, "r²SCAN-D4": 176.5, "ωB97M(2)": 173.6, "CCSD(T)": 168.5}, {"member": "Rh(iPr-amd)(C2H4)2 (Z = iPr-amd, N,N'-diisopropylacetamidinato)", "ωB97M-V": 139.1, "PBE0-D3(BJ)": 151.2, "r²SCAN-D4": 163.2, "ωB97M(2)": 162.9, "CCSD(T)": 158.6}], "agreement": {"margin": 4.0, "all methods": {"on_each_member's_sign": {"agree": 9, "disagree": 0}, "on_each_pair's_order": {"agree": 27, "disagree": 0, "too_close_to_tell": 9}}, "PBE0-D3(BJ) against ωB97M-V": {"on_each_member's_sign": {"agree": 9, "disagree": 0}, "on_each_pair's_order": {"agree": 29, "disagree": 0, "too_close_to_tell": 7}, "mean_difference": 12.2, "mean_absolute_difference_as_percent_of_the_mean_size": 8.0, "mean_absolute_difference_in_changes_between_members_as_percent_of_their_mean_size": 11.6}, "r²SCAN-D4 against ωB97M-V": {"on_each_member's_sign": {"agree": 9, "disagree": 0}, "on_each_pair's_order": {"agree": 28, "disagree": 0, "too_close_to_tell": 8}, "mean_difference": 23.3, "mean_absolute_difference_as_percent_of_the_mean_size": 15.2, "mean_absolute_difference_in_changes_between_members_as_percent_of_their_mean_size": 28.6}, "ωB97M(2) against ωB97M-V": {"on_each_member's_sign": {"agree": 9, "disagree": 0}, "on_each_pair's_order": {"agree": 30, "disagree": 0, "too_close_to_tell": 6}, "mean_difference": 23.1, "mean_absolute_difference_as_percent_of_the_mean_size": 15.2, "mean_absolute_difference_in_changes_between_members_as_percent_of_their_mean_size": 15.2}, "CCSD(T) against ωB97M-V": {"on_each_member's_sign": {"agree": 8, "disagree": 0}, "on_each_pair's_order": {"agree": 22, "disagree": 0, "too_close_to_tell": 6}, "mean_difference": 16.8, "mean_absolute_difference_as_percent_of_the_mean_size": 11.1, "mean_absolute_difference_in_changes_between_members_as_percent_of_their_mean_size": 29.9}}}]}